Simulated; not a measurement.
{"formula": "Y4Ni3Pd", "space_group": "Pmm2", "property": "electric field gradients and quadrupole couplings", "method": {"name": "r²SCAN", "program": "our DFT code", "known_error": "In our tests on 74 crystals, 83 quadrupole couplings of various elements lay typically 10% from the measured ones, and within 25% four times in five, though small ones can be far off."}, "notes": ["The gradients are for atoms at rest. Vzz is the tensor's principal value of largest size. A coupling is the size of eQVzz/h, for the isotope's tabulated quadrupole moment Q (Stone, IAEA, INDC(NDS)-0833, 2021). A site's number counts its element's sites in the structure's order.", "The gradient at Pd is what is left of large parts that cancel. In our repeats of gradients over 0.3 × 10²¹ V/m² that passed our other checks, our DFT code's and VASP's sizes differed by over a quarter at 3 of 36 sites of Pd and 12 of 55 of Pt."], "caution": "Some of these results are doubtful; see the notes after them.", "structure": {"cell": {"a": 3.769, "b": 4.274, "c": 10.249}, "sites": [["Y", "1a", 0, 0, 0], ["Y", "1b", 0, 0.5, 0.2872], ["Y", "1c", 0.5, 0, 0.5031], ["Y", "1d", 0.5, 0.5, 0.7732], ["Ni", "1a", 0, 0, 0.7096], ["Ni", "1b", 0, 0.5, 0.5719], ["Ni", "1c", 0.5, 0, 0.2213], ["Pd", "1d", 0.5, 0.5, 0.0642]], "relaxed_in": "r²SCAN", "starting_structure": "a calculated one from the Alexandria database"}, "values": {"sites": {"Y1": {"Vzz_1e21_V_per_m2": 2.03, "asymmetry": 0.41}, "Y2": {"Vzz_1e21_V_per_m2": 1.8, "asymmetry": 0.63}, "Y3": {"Vzz_1e21_V_per_m2": -2.02, "asymmetry": 0.54}, "Y4": {"Vzz_1e21_V_per_m2": -1.83, "asymmetry": 0.5}, "Ni1": {"Vzz_1e21_V_per_m2": -3.29, "asymmetry": 0.53, "Vzz_axis": "along b", "isotope": "61Ni", "quadrupole_coupling_size_MHz": 12.9, "highest_NQR_line_MHz": 6.73}, "Ni2": {"Vzz_1e21_V_per_m2": -3.91, "asymmetry": 0.21, "Vzz_axis": "along b", "isotope": "61Ni", "quadrupole_coupling_size_MHz": 15.3, "highest_NQR_line_MHz": 7.71}, "Ni3": {"Vzz_1e21_V_per_m2": -2.29, "asymmetry": 0.46, "Vzz_axis": "along b", "isotope": "61Ni", "quadrupole_coupling_size_MHz": 8.97, "highest_NQR_line_MHz": 4.64}, "Pd": {"Vzz_1e21_V_per_m2": 6.44, "asymmetry": 0.73, "isotope": "105Pd", "quadrupole_coupling_size_MHz": 103, "highest_NQR_line_MHz": 28.5}}}, "ground_state": {"method": "r²SCAN", "program": "our DFT code", "energy_above_hull_meV_per_atom": 15, "magnetic_order": "none"}, "notes_on_the_results": {"notes": ["By Löwdin's projections, Ni1's d orbitals hold 8.92 electrons, and dxy + dx²−y² − (dxz + dyz)/2 − dz² is +0.03, with z along the axis of Vzz; Ni2's d orbitals hold 8.92 electrons, and dxy + dx²−y² − (dxz + dyz)/2 − dz² is +0.03, with z along the axis of Vzz; Ni3's d orbitals hold 8.93 electrons, and dxy + dx²−y² − (dxz + dyz)/2 − dz² is +0.02, with z along the axis of Vzz. These counts move charge from anions to cations, so they compare only between sites with like neighbours, and to about 0.03 electron. A positive imbalance makes Vzz more positive, but uneven p orbitals, which aren't counted, often outweigh it.", "The gradient at Ni1, Ni2 and Ni3 is less sure than the known error says. In our repeats of gradients over 0.3 × 10²¹ V/m² that passed our other checks, our DFT code's and VASP's sizes differed by over a quarter at 17 of 48 sites of Ni and 12 of 44 of Ir, against 4% of all others.", "At Y1, Y2, Y3, Y4 and Pd, a coarser mesh of k-points may change the gradient by up to a quarter, or by 0.04 × 10²¹ V/m² where it is small."]}, "run_times": {"this_property": ["Our DFT code, r²SCAN single point with electric field gradients, 2 runs (8 atoms): 32 s (1,144 k-points) and 55 s (2,448 k-points) on 16 vCPUs (AMD EPYC).", "Our DFT code, r²SCAN single point (8 atoms, 528 k-points): 65 s on 4 vCPUs (AMD EPYC).", "Together these used 28 vCPU-minutes."]}}